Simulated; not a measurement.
{"material": "amorphous Al₉₅La₅ oxide", "nominal_atomic_percent": {"Al": 38.0, "La": 2.0, "O": 60.0}, "how_its_cells_were_made": "The learned potential PET-MAD-S 1.6 cooled 6 melts of about 100 atoms (starting temperature 3100 to 3600 K) at 68 to 80 K/ps, with its pressure corrected to DFT's, to 45% of their starting temperature, and then to 300 K in a few ps. VASP, in r²SCAN+rVV10 without spin, then relaxed each glass's atoms and volume at 0 K. Springs kept the hot anions from pairing. So fast a quench leaves more disorder than a real glass has, and the composition may really crystallise or unmix.", "cell": "Number 6 of 6. One cell's values scatter about the glass's.", "atoms_in_the_cell": {"Al": 38, "La": 2, "O": 60}, "structure": {"method": "A learned potential's quench, last relaxed in r²SCAN+rVV10 by our DFT code.", "cubic_cell_side_angstrom": 10.305, "positions_angstrom": {"Al": [[7.67, 0.16, 9.68], [1.5, 6.18, 2.49], [3.3, 6.29, 8.09], [5.86, 2.37, 9.26], [0.97, 3.24, 9.88], [3.51, 8.47, 3.53], [6.46, 4.23, 1.55], [3.73, 1.41, 7.91], [2.62, 9.36, 8.46], [7.86, 2.67, 3.35], [4.61, 3.62, 6.48], [2.81, 6.26, 4.96], [3.81, 4.5, 0.68], [9.32, 1.55, 5.95], [9.94, 9.06, 4.27], [10.14, 4.56, 4.24], [8.81, 2.38, 0.28], [9.0, 7.05, 5.92], [7.81, 9.28, 7.38], [3.78, 1.51, 4.0], [0.83, 7.65, 10.07], [6.77, 8.25, 4.25], [5.37, 9.22, 9.79], [0.36, 0.33, 8.62], [1.05, 7.63, 7.0], [9.77, 5.27, 8.5], [2.87, 3.88, 3.46], [4.68, 8.72, 6.41], [9.21, 5.5, 1.09], [5.75, 5.08, 4.32], [0.62, 1.75, 3.59], [1.17, 2.98, 6.94], [6.02, 7.01, 1.89], [7.95, 4.19, 6.16], [10.3, 10.09, 1.37], [7.25, 10.21, 2.06], [3.64, 7.42, 0.57], [6.58, 0.95, 5.24]], "La": [[6.24, 6.01, 8.54], [3.14, 1.02, 0.94]], "O": [[6.2, 6.67, 3.82], [2.54, 4.82, 1.99], [1.98, 7.49, 8.71], [2.92, 2.7, 6.88], [4.33, 4.95, 7.62], [3.61, 9.03, 10.0], [0.68, 9.4, 10.21], [0.98, 1.06, 2.04], [7.48, 5.71, 1.17], [2.29, 6.4, 6.6], [5.03, 1.88, 5.16], [4.0, 4.77, 4.67], [9.67, 3.02, 3.3], [3.8, 10.02, 7.21], [5.94, 9.45, 5.33], [1.56, 5.0, 4.26], [5.34, 2.44, 7.6], [10.27, 3.36, 5.7], [9.84, 6.44, 9.98], [5.73, 7.56, 0.1], [0.15, 1.54, 7.3], [10.1, 5.66, 2.58], [10.0, 6.57, 7.38], [2.16, 2.35, 4.22], [1.88, 7.2, 1.06], [8.97, 9.85, 8.64], [10.11, 0.56, 4.63], [6.5, 9.61, 8.51], [8.66, 0.41, 1.01], [6.91, 8.58, 2.53], [6.29, 10.25, 0.62], [7.68, 2.87, 1.53], [0.04, 1.72, 9.89], [7.2, 0.96, 3.48], [3.69, 5.93, 9.87], [3.98, 2.63, 2.6], [2.23, 0.79, 8.87], [4.35, 7.88, 2.13], [3.49, 10.21, 3.39], [0.84, 4.12, 8.33], [10.09, 8.91, 2.58], [2.19, 7.31, 3.63], [5.5, 3.73, 0.03], [4.65, 1.11, 9.48], [7.62, 7.56, 7.03], [0.3, 7.91, 5.42], [7.56, 1.92, 9.38], [6.65, 3.96, 3.35], [5.07, 5.36, 1.82], [6.22, 4.59, 5.97], [8.24, 4.59, 7.88], [8.4, 8.34, 4.76], [4.59, 7.59, 7.78], [9.72, 4.0, 0.23], [2.64, 3.21, 0.04], [4.0, 7.77, 5.1], [7.95, 0.39, 6.32], [8.8, 5.42, 5.14], [1.1, 9.33, 7.5], [7.88, 2.57, 5.31]]}}, "density": {"method": "The volume that VASP's r²SCAN+rVV10 gave after the learned potential's quench.", "known_error": "It was 4% from the measured density (root mean square) in 45 oxide glasses and dense films.", "g_per_cm3": 3.43}, "thermal_conductivity": {"method": "Calculated by the harmonic theory of Allen and Feldman, in r²SCAN+rVV10 without spin, by our plane-wave PAW DFT code. That relaxed the cell's atoms again at its volume, to 0.003 eV/Å, and found its force constants by perturbation theory, at 500 eV and Γ. They were interpolated to 4×4×4 wavevectors, with the long-ranged forces of the Born charges. A mode's diffusivity sums its couplings to the others by the heat flux, and we gave that sum's delta function a Gaussian's standard deviation of 1.5 meV, which is four spacings of the lower half of the modes. The modes have Bose–Einstein statistics, and the structure is frozen at every temperature. Anharmonicity, the long free paths of sound waves, any electrons' heat and a film's interfaces are left out.", "known_error": "It usually reads low, and it failed its check on films. For about 55 bulk oxide glasses at room temperature, it gave a median 0.8 of the measured value, and 0.65 to 1.1 for eight in ten. About a quarter of those were measured as diffusivities, which we multiplied by our own heat capacities. For 19 oxide and nitride films the median was 0.8 too, but that range was 0.5 to 1.6, and it predicted the changes between one laboratory's films no better than assuming none. In–Zn and In–Ga–Zn oxides read 0.45 to 0.75, and no oxide of Hf or Zr could be checked. Other temperatures are nearly unchecked, and the cold values can be much lower still, as Si₃N₄'s was at 100 K.", "cautions": ["Some of these results are doubtful; see the notes after them."], "at_300_k_w_per_m_k": 1.43, "along_x_y_and_z_at_300_k_w_per_m_k": [1.38, 1.48, 1.43], "by_temperature_w_per_m_k": {"100 K": 0.529, "150 K": 0.849, "200 K": 1.1, "250 K": 1.29, "300 K": 1.43, "400 K": 1.61, "500 K": 1.71, "600 K": 1.78}, "notes_on_the_results": {"cautions": ["In this cell, some interpolated modes away from Γ are imaginary, and are left out.", "In this cell, halving or doubling the Gaussian changes the value at 100 K by 12%."]}}, "dielectric_response": {"method": "Perturbation theory in r²SCAN+rVV10 by our DFT code, on a shifted 2×2×2 mesh, with the ions' part from the harmonic modes at Γ. One soft mode can dominate that part in a cell.", "known_error": "These weren't themselves checked against measurements. In 356 oxide cells both constants were a median 2% above those of a method in VASP, whose static constant erred by about 25% against measured oxides. That one was 1.6 to 1.8 times too high for five of nine films with much La or Zr, and only 0.4 to 0.6 of the four highest measured constants, those of Nb₂O₅, SrTa₂O₆, LaLuO₃ and a bismuth borate.", "electronic_dielectric_constant": 2.91, "static_dielectric_constant": 11.0, "mean_born_charges_e": {"Al": 2.76, "La": 3.86, "O": -1.88}}, "run_times": ["r²SCAN+rVV10 relaxation, perturbation theory with a field and Allen–Feldman sums in our DFT code (100 atoms): 334 s on 16 vCPUs (AMD EPYC)."]}